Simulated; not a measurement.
{"formula": "Ba2MgZrS5", "space_group": "Cmc2_1", "property": "effective masses", "method": {"name": "r²SCAN+rVV10 without spin–orbit coupling or phonons, as the bare bands' conductivity masses, averaged over each edge's carriers at 300 K", "program": "The DFT code and BoltzTraP2 26.3.1", "known_error": "In our tests against HSE06 with spin–orbit coupling, r²SCAN's mean masses were 8% off for the electrons of 12 semiconductors and 13% off for the holes of nine, which were mostly too light."}, "notes": ["A carrier's mass is the harmonic mean over directions.", "The distance to the next band is the least at one k-point, among the states within 0.1 eV of the edge.", "Coordinates of k are in the reciprocal axes of the conventional cell.", "The remaining notes are on the crystal's structure and ground state.", "The gap in r²SCAN+rVV10 is typically 20 to 30% too narrow, by our tests."], "values": {"electron_mass_mₑ": 0.66, "electron_masses_by_direction_mₑ": {"along a": 0.29, "along c": 1.1, "along b": 5.8}, "electron_density_of_states_mass_mₑ": 1.0, "effective_density_of_conduction_states_at_300_K_per_cm3": 2.6e+19, "conduction_bottom_at": "zone-boundary point k = (0, 1, 0)", "distance_to_the_next_conduction_band_eV": 0.2, "hole_mass_mₑ": 1.4, "hole_masses_by_direction_mₑ": {"along b": 0.8, "along c": 1.9, "along a": 2.6}, "hole_density_of_states_mass_mₑ": 1.4, "effective_density_of_valence_states_at_300_K_per_cm3": 4.3e+19, "valence_top_at": "Γ", "distance_to_the_next_valence_band_eV": 0.04}, "structure": {"cell": {"a": 4.024, "b": 17.643, "c": 12.822}, "sites": [["Ba", "4a", 0, 0.1071, 0], ["Ba", "4a", 0, 0.1303, 0.378], ["Mg", "4a", 0, 0.4456, 0.2342], ["Zr", "4a", 0, 0.212, 0.6677], ["S", "4a", 0, 0.0644, 0.6317], ["S", "4a", 0, 0.283, 0.0366], ["S", "4a", 0, 0.3073, 0.3023], ["S", "4a", 0, 0.3515, 0.684], ["S", "4a", 0, 0.498, 0.9012]], "relaxed_in": "r²SCAN+rVV10", "starting_structure": "a calculated one from the Alexandria database"}, "ground_state": {"method": "r²SCAN+rVV10", "program": "dft", "energy_above_hull_meV_per_atom": 39, "magnetic_order": "none"}, "run_times": {"this_property": ["r²SCAN+rVV10 single point with band energies, 6 runs (18 atoms, 24 k-points): from 15 s (bands at 28 k-points) to 51 s (bands at 320 k-points) on 16 vCPUs (AMD EPYC), summing to 3.2 min.", "BoltzTraP2, band interpolation and Boltzmann transport (18 atoms, 8 bands, 388 irreducible k-points): 10 s on 4 vCPUs (Intel Xeon).", "Together these used 52 vCPU-minutes."]}}